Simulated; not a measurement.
{"formula": "TmPO4", "space_group": "I4_1/amd", "property": "the optical frequencies, with the atoms that move in each", "method": {"name": "lattice dynamics at Γ, starting from the crystal as relaxed in SCAN", "program": "VASP 6.6.1", "run_in": "SCAN", "as_run": ["VASP calculated the vibrations at Γ from displacements in SCAN, for the relaxed crystal."], "in_general": "The harmonic frequencies at the zone centre of the primitive cell are calculated in the ground state's own method and magnetic order, for a metal or an insulator. They leave out the longitudinal shift, anharmonicity and the rest of the zone, so they can't show that a crystal is stable. Against 15 or more crystals' measurements, r²SCAN's and HSE06's highest frequency was typically 2 or 3% off, more if soft. Our DFT code gives the force constants, or VASP the forces on displaced atoms, from which our own scripts take them. The scripts impose the crystal's symmetry and the acoustic sum rule, and find the modes.", "caveats": ["Our PAW files hold the 4f electrons of Tm in the core, as those of a trivalent ion, so its 4f moments and levels are left out unless a method treats that shell by name."]}, "notes": ["VASP calculated the vibrations at Γ from displacements in SCAN, for the relaxed crystal."], "structure": {"origin_choice": 2, "cell": {"a": 6.774, "c": 5.932}, "sites": [["Tm", "4a", 0, 0.75, 0.125], ["P", "4b", 0, 0.25, 0.375], ["O", "16h", 0, 0.0731, 0.2127]], "relaxed_in": "SCAN", "starting_structure": "a measured one from the Crystallography Open Database"}, "values": {"lowest_optical_vibration_at_Γ_in_cm⁻¹": 115, "highest_vibration_at_Γ_without_the_longitudinal_shift_in_cm⁻¹": 1073}, "notes_on_the_results": {"notes": ["Optical vibrations at Γ in cm⁻¹, each with the element that has the largest share of its kinetic energy: 115 (100% O), 134 (×2, 79% Tm), 144 (95% Tm), 186 (×2, 78% O), 206 (×2, 49% O), 241 (100% O), 270 (55% O), 310 (×2, 71% O), 321 (66% O), 324 (100% O), 348 (×2, 96% O), 418 (100% O), 487 (100% O), 513 (×2, 71% O), 566 (100% O), 577 (×2, 78% O), 636 (65% O), 662 (70% O), 994 (100% O), 997 (×2, 59% O), 1010 (100% O), 1030 (×2, 60% O), 1070 (56% O), 1073 (61% O). In a polar crystal these are the transverse frequencies.", "Each element's frequency in cm⁻¹, if one of its atoms moved in every primitive cell, all in step, with the other atoms held, as a root mean square over sites and directions: Tm 156, P 738 and O 604. The root mean square of all the frequencies at Γ, with the three acoustic ones as zero, is 582 cm⁻¹."]}, "run_times": {"this_calculation": ["VASP, SCAN forces in one displaced cell for Γ phonons, 12 runs (12 atoms, 4×4×4 k-mesh): 48 to 64 s each on 16 vCPUs, summing to 12 min."]}}